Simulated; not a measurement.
{"formula": "Sr2MgFeO6", "space_group": "Fm-3m", "property": "band gap", "method": {"name": "HSE06, without phonons or spin–orbit coupling", "program": "dft", "known_error": "In our tests HSE06 and r²SCAN disagreed on which magnets are half-metals, as on Co₂MnSi and Co₂FeSi, and we have no test of one spin's gap against measurement."}, "notes": ["HSE06 exaggerates a metal's splitting of the spins, and can make a half-metal of one that really has no such gap, or no moments.", "The calculation keeps the crystal's symmetry, so it could miss a gap that needs orbitals or charges to order, or atoms to pair.", "The remaining notes are on the crystal's structure and ground state.", "r²SCAN+U can choose the wrong magnetic order, or give one to a crystal that really has none."], "caution": "The crystal's structure or ground state is in some doubt; see the notes after the results.", "values": {"band_gap_eV": 0.0, "gap_of_one_spin_eV": 2.47, "sizes_of_the_largest_moments_within_atomic_spheres_μB": {"Fe": 2.5, "O": 0.2}}, "structure": {"cell": {"a": 7.736}, "sites": [["Sr", "8c", 0.25, 0.25, 0.25], ["Mg", "4a", 0, 0, 0], ["Fe", "4b", 0.5, 0.5, 0.5], ["O", "24e", 0.2625, 0, 0]], "relaxed_in": "r²SCAN+U (U = 2.5 eV on Fe)", "starting_structure": "a calculated one from the Alexandria database"}, "ground_state": {"method": "r²SCAN+U", "program": "dft", "energy_above_hull_meV_per_atom": 57, "band_gap_eV": 0.0, "magnetic_order": "ferromagnetic"}, "notes_on_the_results": {"notes": ["It is a half-metal in HSE06: the majority spin has a gap of 2.47 eV, with the Fermi level about 0.8 eV above the gap's lower edge.", "In r²SCAN+U it is a half-metal too.", "The remaining notes are on the crystal's structure and ground state.", "The Fe ions lie on a symmetry axis and, by a rough count from the net moment, may have their d level partly filled. Uniform strains that split it led to no clearly lower state, but no run started from a Jahn–Teller distortion that alternates from ion to ion. So r²SCAN+U could have missed a gap that needs such a distortion, or an order of the orbitals or charges.", "The crystal comes out as a metal with its U, which suits insulators: a U favours moments, and an order of charges or orbitals that would open a gap can be missed."]}, "run_times": {"this_property": ["HSE06 single point with band energies, 2 runs (10 atoms, 5×5×5 k-mesh, bands at 5 k-points, spin-polarised): 26 to 28 s each on 16 vCPUs.", "PBEsol+U single point, 6 runs (10 atoms, 3×3×3 k-mesh, spin-polarised): 6 to 9 s each on 4 vCPUs (AMD EPYC), summing to 41 s.", "PBEsol+U search for the lowest filling of the orbitals (10 atoms, 3×3×3 k-mesh, spin-polarised, light settings): 12 s on 4 vCPUs (AMD EPYC).", "Together these used 18 vCPU-minutes."]}}